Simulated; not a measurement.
{"formula": "CaZn11Ga", "space_group": "C2/m", "property": "electric field gradients and quadrupole couplings", "method": {"name": "r²SCAN", "program": "dft", "known_error": "In our tests on 74 crystals, 83 quadrupole couplings of various elements lay typically 10% from the measured ones, and within 25% four times in five, though small ones can be far off."}, "notes": ["The gradients are for atoms at rest. Vzz is the tensor's principal value of largest size. A coupling is the size of eQVzz/h, for the isotope's tabulated quadrupole moment Q (Stone, IAEA, INDC(NDS)-0833, 2021). A site's number counts its element's sites in the structure's order.", "At Ca, Zn1, Zn2, Zn3 and Zn4, a coarser mesh of k-points may change the gradient by up to a quarter, or by 0.04 × 10²¹ V/m² where it is small."], "caution": "Some of these results are doubtful; see the notes after them.", "structure": {"cell": {"a": 5.195, "b": 12.462, "c": 6.749, "beta": 112.45}, "sites": [["Ca", "2a", 0, 0, 0], ["Zn", "2c", 0, 0, 0.5], ["Zn", "4e", 0.25, 0.25, 0], ["Zn", "8j", 0.1126, 0.389, 0.2192], ["Zn", "8j", 0.1644, 0.1791, 0.3542], ["Ga", "2d", 0, 0.5, 0.5]], "relaxed_in": "r²SCAN", "starting_structure": "a calculated one from the Alexandria database"}, "values": {"sites": {"Ca": {"Vzz_1e21_V_per_m2": 0.55, "asymmetry": 0.36, "isotope": "43Ca", "quadrupole_coupling_size_MHz": 0.542, "highest_NQR_line_MHz": 0.115}, "Zn1": {"Vzz_1e21_V_per_m2": -1.43, "asymmetry": 0.52, "isotope": "67Zn", "quadrupole_coupling_size_MHz": 4.21, "highest_NQR_line_MHz": 1.2}, "Zn2": {"Vzz_1e21_V_per_m2": 0.94, "asymmetry": 0.84, "isotope": "67Zn", "quadrupole_coupling_size_MHz": 2.76, "highest_NQR_line_MHz": 0.75}, "Zn3": {"Vzz_1e21_V_per_m2": 1.61, "asymmetry": 0.32, "isotope": "67Zn", "quadrupole_coupling_size_MHz": 4.76, "highest_NQR_line_MHz": 1.4}, "Zn4": {"Vzz_1e21_V_per_m2": -3.59, "asymmetry": 0.69, "isotope": "67Zn", "quadrupole_coupling_size_MHz": 10.6, "highest_NQR_line_MHz": 2.95}, "Ga": {"Vzz_1e21_V_per_m2": -2.1, "asymmetry": 0.43, "Vzz_axis": "at 43° to its shortest bond (to Zn)", "isotope": "69Ga", "quadrupole_coupling_size_MHz": 8.69, "highest_NQR_line_MHz": 4.48}}}, "ground_state": {"method": "r²SCAN", "program": "dft", "energy_above_hull_meV_per_atom": 61, "magnetic_order": "none"}, "notes_on_the_results": {"notes": ["By Löwdin's projections, Ga's p orbital along the axis of Vzz holds 1.20 electrons, and the two across it 1.17 each on average. These counts move charge from anions to cations, so they compare only between sites with like neighbours, and to about 0.03 electron. In our tests an imbalance of under 0.2 electron followed the gradient poorly.", "Where the asymmetry is near 1, Vzz's sign and axis say little."]}, "run_times": {"this_property": ["r²SCAN single point with electric field gradients, 2 runs (13 atoms): 9 s (450 k-points) and 26 s (900 k-points) on 16 vCPUs (AMD EPYC).", "r²SCAN single point (13 atoms, 450 k-points): 21 s on 16 vCPUs (AMD EPYC).", "Together these used 15 vCPU-minutes."]}}